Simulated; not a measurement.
{"formula": "Ca6PtAg5", "space_group": "Cmmm", "property": "plasma frequency and Fermi velocity", "method": {"name": "r²SCAN", "program": "The DFT code and BoltzTraP2 26.3.1", "known_error": "In our tests on 28 metals, its plasma frequencies missed the measured ones by 13% in the median and were mostly too high, most of all in the magnets Fe and FeSn, at 1.7 and 2.6 times the measured."}, "notes": ["BoltzTraP2 interpolated the bands from 5850 irreducible k-points. The sums over the Fermi surface are at 300 K, without spin–orbit coupling. The plasma frequency is Drude's, unscreened. All electrons are taken to have one mean free path λ, which isn't calculated. Correlations that make electrons heavier are left out."], "values": {"plasma_frequency_eV": 5.41, "rms_fermi_velocity_1e5_m_per_s": 6.09, "resistivity_times_mean_free_path_1e-16_ohm_m2": 11.4, "lowest_plasma_frequency_eV": 5.37, "highest_plasma_frequency_eV": 5.47, "resistivity_times_mean_free_path_along_best_axis_1e-16_ohm_m2": 11.2, "resistivity_times_mean_free_path_along_worst_axis_1e-16_ohm_m2": 11.6}, "structure": {"cell": {"a": 5.145, "b": 15.463, "c": 7.292}, "sites": [["Ca", "4k", 0, 0, 0.2368], ["Ca", "8n", 0, 0.34, 0.2442], ["Pt", "2b", 0.5, 0, 0], ["Ag", "2c", 0.5, 0, 0.5], ["Ag", "4i", 0, 0.1746, 0], ["Ag", "4j", 0, 0.169, 0.5]], "relaxed_in": "r²SCAN", "starting_structure": "a calculated one from the Alexandria database"}, "ground_state": {"method": "r²SCAN", "program": "dft", "energy_above_hull_meV_per_atom": 32, "magnetic_order": "none"}, "notes_on_the_results": {"notes": ["The plasma frequency is 5.47 eV along a, 5.39 along b and 5.37 along c, with a root mean square of 5.41. On their own k-mesh, these sums have 0.73 states per eV and atom at the Fermi level.", "The resistivity times λ is 11.2 × 10⁻¹⁶ Ω m² along c, 11.3 along a and 11.6 along b, with a harmonic mean of 11.4."]}, "run_times": {"this_property": ["r²SCAN single point with band energies, 19 runs (12 atoms, 160 k-points): from 14 s (bands at 60 k-points) to 45 s (bands at 835 k-points) on 16 vCPUs (AMD EPYC), summing to 9.6 min.", "BoltzTraP2, band interpolation and Boltzmann transport, 5 runs (12 atoms, 7 bands): from 5 s (60 irreducible k-points) to 26 s (2,169 irreducible k-points) on 4 vCPUs (AMD EPYC), summing to 54 s.", "BoltzTraP2, band interpolation and Boltzmann transport (12 atoms, 7 bands, 5,850 irreducible k-points): 2.7 min on 32 vCPUs (AMD EPYC).", "Together these used 4.1 vCPU-hours."]}}